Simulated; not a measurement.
{"formula": "Ca2Ag7Al12", "space_group": "P-6", "property": "relaxed structure and formation energy", "method": {"name": "r²SCAN", "program": "dft", "known_error": "On alloys and other crystals with few anions or none in our tests, it missed measured formation enthalpies by 0.05 eV per atom and volumes by 1.5% on average. Its competing phases and elements may have used any of our builds. Put on one zero, their energies agreed within 0.13 meV per atom in nine of ten, but about one magnetic run in fifty ended in another state."}, "notes": ["The hull is built from a list of measured and predicted phases of these elements, in the same method. Most of those were relaxed by a learned potential and then loosely by DFT, which in a few left the potential's cell as it was.", "In our tests the cohesive energies of 22 transition metals missed by 0.4 eV per atom on average, and a compound carries its elements' errors in proportion.", "The states at the Fermi level are averaged over about 0.1 eV.", "A label such as Ca1 counts that element's sites, in the structure's order.", "The formation energy is relative to fcc Ca, fcc Ag and fcc Al.", "Our list of phases has no other structure of this formula, so none was compared."], "structure": {"cell": {"a": 10.373, "c": 4.169}, "sites": [["Ca", "1a", 0, 0, 0], ["Ca", "1d", "1/3", "2/3", 0.5], ["Ag", "1e", "2/3", "1/3", 0], ["Ag", "3j", 0.0558, 0.4625, 0], ["Ag", "3k", 0.2435, 0.2177, 0.5], ["Al", "3j", 0.1219, 0.7417, 0], ["Al", "3j", 0.3758, 0.1845, 0], ["Al", "3k", 0.0355, 0.2883, 0.5], ["Al", "3k", 0.5408, 0.4176, 0.5]], "relaxed_in": "r²SCAN", "before_relaxation": {"source": "a calculated one from the Alexandria database", "space_group": "P-6", "cell": {"a": 10.463, "c": 4.196}, "sites": [["Ca", "1a", 0, 0, 0], ["Ca", "1d", "1/3", "2/3", 0.5], ["Ag", "1e", "2/3", "1/3", 0], ["Ag", "3j", 0.0562, 0.4649, 0], ["Ag", "3k", 0.2411, 0.2152, 0.5], ["Al", "3j", 0.1226, 0.743, 0], ["Al", "3j", 0.3756, 0.1836, 0], ["Al", "3k", 0.0356, 0.2899, 0.5], ["Al", "3k", 0.5393, 0.4151, 0.5]]}}, "values": {"formation_energy_eV_per_atom": -0.122, "energy_above_hull_meV_per_atom": 64, "cohesive_energy_eV_per_atom": 3.33, "band_gap_eV": 0.0, "states_at_fermi_level_per_eV_per_atom": 0.31, "unenhanced_sommerfeld_coefficient_mJ_per_K2_per_mol_of_atoms": 0.73, "density_g_per_cm3": 4.95, "volume_Å3_per_atom": 18.5, "magnetic_order": "none", "dimensions_of_bonding": 3, "is_polar": false, "nearest_neighbours_Å": {"Ag–Al": 2.6, "Ca–Ag": 3.18}, "neighbours": {"Ca1": "6 Ag at 3.18 Å and 12 Al (3 at 3.38, 3 at 3.49 and 6 at 3.51 Å)", "Ca2": "6 Ag at 3.32 Å and 9 Al (6 at 3.39 and 3 at 3.58 Å)", "Ag1": "9 Al (3 at 2.61 and 6 at 2.82 Å) [tricapped trigonal prism]", "Ag2": "7 Al at 2.62 to 2.78 Å and 2 Ca at 3.32 Å", "Ag3": "7 Al at 2.60 to 2.72 Å and 2 Ca at 3.18 Å", "Al1": "4 Ag (1 at 2.62, 1 at 2.63 and 2 at 2.64 Å), 3 Al (1 at 2.84 and 2 at 2.90 Å) and 3 Ca (2 at 3.39 and 1 at 3.49 Å) [2 more Al at 3.46 Å]", "Al2": "4 Ag (3 at 2.61 and 1 at 2.67 Å), 7 Al at 2.84 to 3.27 Å and 1 Ca at 3.38 Å", "Al3": "4 Ag (1 at 2.60, 1 at 2.68 and 2 at 2.70 Å), 5 Al (2 at 2.88, 2 at 2.90 and 1 at 2.96 Å) and 3 Ca (2 at 3.51 and 1 at 3.58 Å) [distorted cuboctahedron]", "Al4": "5 Ag (1 at 2.72, 2 at 2.78 and 2 at 2.82 Å) and 7 Al at 2.96 to 3.29 Å"}, "shortest_distances_of_other_pairs_Å": {"Ag–Ag": 3.56}, "lowest_mixture_of_other_formulas": [{"formula": "CaAg2Al3", "space_group": "P6/mmm", "share_of_atoms": 0.429, "formation_energy_eV_per_atom": -0.302, "structure_is_from": "Alexandria"}, {"formula": "CaAg8Al4", "space_group": "I4/mmm", "share_of_atoms": 0.309, "formation_energy_eV_per_atom": -0.183, "structure_is_from": "OQMD"}, {"formula": "Al", "share_of_atoms": 0.262}], "energy_above_that_mixture_meV_per_atom": 64}, "notes_on_the_results": {"notes": ["DFT reaches this structure both by itself and after a learned potential has taken the relaxation's first steps. No distortion of lower symmetry was looked for, except any that an order of spins or orbitals brings, so the crystal may be unstable against one.", "No lower state came from starting with parallel spins."]}, "run_times": {"relaxation_and_ground_state": ["The learned potential PET-MAD, first guess at the structure, which DFT may not use (21 atoms): 16 s on 4 vCPUs (AMD EPYC).", "r²SCAN single point, 3 runs (21 atoms): from 14 s (144 k-points, light settings) to 60 s (54 k-points, spin-polarised) on 4 vCPUs, summing to 2.1 min.", "r²SCAN single point, 3 runs (21 atoms): from 15 s (144 k-points, spin-polarised, light settings) to 28 s (300 k-points) on 16 vCPUs (Intel Xeon), summing to 65 s.", "r²SCAN relaxation, 2 runs (21 atoms): 18 s (63 k-points, 4 steps) and 41 s (144 k-points, 8 steps) on 16 vCPUs (Intel Xeon).", "r²SCAN single point with band energies (21 atoms, 160 k-points, bands at 109 k-points): 23 s on 16 vCPUs (AMD EPYC).", "Together these used 49 vCPU-minutes."]}}